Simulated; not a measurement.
{"title": "On MgF₂(110), AlCl(CH₃)₂ hands one CH₃ to one Mg atom that has 1 already, and leaves with one of the surface's halogen atoms", "sort": "barrier of a ligand exchange", "process": "A model of a step in thermal atomic layer etching. Materials and reagents are varied systematically, so this pair needn't be a known or workable etch.", "equation": "F* + AlCl(CH₃)₂ → CH₃* + AlFCl(CH₃)", "notation": "A star marks what is bound to the surface. Each gas is the one written molecule, though some would condense or form dimers, as those of Al and Ga do strongly.", "surface": "MgF₂(110). The reacting atom is one of the top Mg atoms, chosen for its low coordination. Before any exchange it has 5 F as neighbours, of which no F is terminal. Only paths that hand the ligand to that atom were searched. It already carries 1 CH₃ in place of as many of the surface's F, in the lowest form that a search with the potential and DFT's relaxations found. That state may be metastable, since DFT met a form 0.51 eV lower in which a ligand was no longer bonded to the reacting atom.", "series": [{"series": "On fluorides and fluorinated surfaces, AlCl(CH₃)₂ hands one CH₃ to a metal atom that has 1 already, and leaves with one of the surface's halogen atoms", "what_changes": "the surface", "here": "MgF₂(110)"}, {"series": "On MgF₂(110), AlCl(CH₃)₂ hands one CH₃ after another to one Mg atom", "what_changes": "the number that the atom has already", "here": 1}], "method": {"slab": "The slab was cut from the crystal, at r²SCAN+rVV10's lattice, as a stoichiometric and nonpolar one whose ending the learned potential PET-MAD chose. Both its sides were relaxed in r²SCAN+rVV10 before its lowest atoms were held. For this record DFT relaxed all but the 40 held atoms of the slab's 147 (Mg₄₈CH₃F₉₅), in a periodic cell of 13.02 by 13.78 Å at 62° (1.58 nm²) that is 25 Å high.", "dft": "Plane-wave PAW DFT, with a cutoff of 570 eV (around which the plane waves fade out), the Γ point alone, Gaussian smearing of 0.02 eV and a dipole correction. Each gas is one molecule in a box, at the same cutoff. Structures were converged on r²SCAN+rVV10's own forces, to 0.03 eV/Å unless a doubt says otherwise, by our optimiser, in which a learned potential only chooses the next point. Each energy is then a single point with a search for lower electronic states, magnetic ones included. The values in HSE06-D3(BJ), rev-vdW-DF2, RPBE and ωB97M-V are such single points on r²SCAN+rVV10's structures, and not those methods' own minima or saddles. RPBE has no dispersion term, so can put a state that dispersion binds, as it does a large adsorbed molecule, far too high.", "search": "Paths were searched with the potential PET-MAD (PET-MAD-S 1.6, learned from r²SCAN without spin), with D3(BJ) added. From 32 choices of reacting atoms it relaxed 160 poses with the bonds half made, tried to climb from 32 of them to saddles, and drove the bonds from 20 other starts, and found 22 paths, repeats included. The choices were of these sorts: Al goes to a bridging F that isn't bonded to that Mg atom; Al goes to a bridging F of the same Mg atom. 2 of the lowest paths were then tried in DFT. The record gives one that runs downhill from the gas if there is one, and otherwise the lowest, preferring those without side reactions. A lower path, or another reaction altogether, may exist. Any barrier between the gas and the path's start wasn't searched for in DFT. Where a path's products lie above its saddle, it was ranked mostly by their energy in the potential. The potential also searched for deeper bound states, from about 30 starts in which the ligand had already passed. By the potential, none was deep enough for its rise to the products to exceed the path's largest.", "warnings": "The optimiser's points go through the program's interface for dynamics, which can warn of a trajectory's energy whenever the search jumps to an unrelated structure. A real change of electronic state at a given structure shows against its single point, and is then listed as a doubt."}, "known_errors": ["This sort missed our check against the temperatures at which chlorosilanes begin to exchange Cl for F on fluoride powders, which tests only an order. Over 14 cases, the path's highest point over the free reagent in r²SCAN+rVV10 put 16 of 22 like pairs (73%) in the measured order, where the mark was 75% and chance gives 50%. No other reagent or sort of surface was tested. Si(CH₃)₄, which doesn't react, lay above SiCl₄ on 5 of the 5 fluorides that have both values, where the mark was 5 of 6. No single step's measured barrier was found.", "A search with twice the effort and another seed led DFT to a highest saddle or a product over 0.1 eV lower in 8 of 28 repeated cases (by up to 1.19 eV), and to another sort of outcome in 3. On bare oxides alone, it found a lower one in 4 of 7. A finer k-mesh changed 14 cases' energies by 0.003 eV on average (0.4% of their mean size), and by at most 0.01.", "Molecules and crystals passed our check of the changes between like cases, against measured or tabulated enthalpies, which include the vibrations that these energies lack. r²SCAN+rVV10's mean errors, with their shares of the enthalpies' mean size, were 0.17 eV (5%) for 19 sublimations of halides, 0.10 eV (9%) for 13 gaseous dimers and adducts, 0.31 eV (33%) for 9 gas reactions that each exchange two to four F for Cl (half of it from InF₃ alone) and 0.33 eV (35%) for 4 reactions that form gaseous acetylacetonates. In the first two groups its values mostly lie above the enthalpies. On r²SCAN+rVV10's structures the four shares were 4, 8, 50 and 52% in HSE06-D3(BJ); 11, 10, 39 and 46% in rev-vdW-DF2; 43, 42, 41 and 53% in RPBE; 4, 5, 35 and 24% in ωB97M-V.", "Energies are electronic ones, extrapolated to no smearing, with no zero-point, thermal or entropy terms and no spin–orbit coupling. They hold for this slab and coverage, and the slab's size wasn't varied for this case."], "doubts": ["Some of these results are doubtful; see the notes after them."], "reacting_bonds": {"site_and_mechanism": "Al goes to a bridging F that isn't bonded to that Mg atom", "bonds_to_form": ["C150–Mg47", "Al148–F132"], "bonds_to_break": ["Al148–C150"]}, "outcome": "No saddle was found on this path. The atoms were dragged into the product's bonding, and fell out of it when they were let go. So as far as it was followed, the step needs only the rise to the products apart. The rest of the way to the gas wasn't calculated.", "values": [{"quantity": "rise with no saddle", "definition": "The energy of the products apart less that of the adsorbed complex. r²SCAN+rVV10 found no saddle on the way. The other methods didn't test for one.", "eV": {"r²SCAN+rVV10": 3.02, "HSE06-D3(BJ)": 3.02, "rev-vdW-DF2": 2.71, "RPBE": 1.98, "ωB97M-V": 2.94}, "agreement": "The slab's 4 methods with dispersion span 0.31 eV, or 10% of r²SCAN+rVV10's value."}, {"quantity": "adsorption energy", "definition": "The energy of the adsorbed complex less that of the reactants apart. It's negative where the gas binds. That state is a chemically bound adduct, with Al148–F132 formed. Only places near the reacting sites were searched.", "eV": {"r²SCAN+rVV10": -1.99, "HSE06-D3(BJ)": -2.02, "rev-vdW-DF2": -1.69, "RPBE": -0.85, "ωB97M-V": -1.93}, "agreement": "The slab's 4 methods with dispersion agree on the sign, and span 0.33 eV, or 17% of r²SCAN+rVV10's value. RPBE, without dispersion, has the same sign as r²SCAN+rVV10."}, {"quantity": "reaction energy", "definition": "The energy of the products apart less that of the reactants apart. It's negative where the step releases energy. The surface after was relaxed from this path's end, and may not be in its lowest form.", "eV": {"r²SCAN+rVV10": 1.03, "HSE06-D3(BJ)": 1.0, "rev-vdW-DF2": 1.01, "RPBE": 1.13, "ωB97M-V": 1.01}, "agreement": "The slab's 4 methods with dispersion agree on the sign, and span 0.03 eV, or 3% of r²SCAN+rVV10's value. RPBE, without dispersion, has the same sign as r²SCAN+rVV10."}], "notes": ["Once the gas had left, the ligand moved to another atom, from Mg47 to Mg34 and Mg36.", "DFT also converged a saddle of a proposed path, at -0.43 eV from the reactants apart, which isn't on the path that is given."], "states": {"about": "All of these are r²SCAN+rVV10's, unless a key names another method. An atom's number is its place in the cell, and a bonded neighbour is any atom within about 1.3 times the sum of the covalent radii, which at a saddle can be a mere contact. Energies count from the surface before the step, with any arriving gas far away. Stiff vibrations are the harmonic ones above 1300 cm⁻¹, of the atoms around the reacting bonds alone. A slab's gap and edges are those of the whole thin slab at its k-points, surface states and underside included, so they aren't the material's own. Where a molecule has no bound empty level, its LUMO is a state of its box. The dipole is the whole cell's, and is positive where its positive end is on top.", "in_order": [{"state": "the surface before the step", "is": "a minimum", "stiff_vibrations_per_cm": [2892], "bonded_neighbours_Å": {"Mg47": "F111 1.94, F121 1.96, F118 1.97, F96 2.01, H145 2.13, C144 2.25", "F132": "Mg36 1.90, Mg34 1.90"}, "bader_charges_e": {"Mg47": 1.77, "F132": -0.89}, "gap_eV": {"r²SCAN+rVV10": 5.44, "HSE06-D3(BJ)": 6.25}, "band_edges_from_the_vacuum_eV": {"r²SCAN+rVV10": {"highest_filled": -7.76, "lowest_empty": -2.31}, "HSE06-D3(BJ)": {"highest_filled": -8.37, "lowest_empty": -2.12}}, "dipole_e_Å": 0.07}, {"state": "the arriving gas", "is": "a molecule of AlC₂H₆Cl", "lengths_Å": {"Al148–C150": 1.94}, "stiff_vibrations_per_cm": [1443, 1444, 3025, 3088, 3107], "bonded_neighbours_Å": {"Al148": "C154 1.94, C150 1.94, Cl149 2.11", "C150": "H151 1.09, H153 1.09, H152 1.09, Al148 1.94"}, "bader_charges_e": {"Al148": 2.36, "C150": -0.77}, "homo_lumo_gap_eV": {"r²SCAN+rVV10": 5.82, "HSE06-D3(BJ)": 6.49}}, {"state": "the adsorbed complex", "is": "a minimum off the path, the lowest that was found with the gas whole, which may lie at another site", "energy_eV": -1.99, "lengths_Å": {"Al148–C150": 1.94, "Al148–F132": 1.85, "Cl149–Mg42": 2.46}, "stiff_vibrations_per_cm": [1440, 1444, 2927, 3016, 3073, 3119], "bonded_neighbours_Å": {"Mg42": "F94 1.98, F97 1.98, F83 2.00, F120 2.00, F117 2.01, Cl149 2.46", "F132": "Al148 1.85, Mg36 2.07, Mg34 2.09", "Al148": "F132 1.85, C154 1.94, C150 1.94, Cl149 2.28", "Cl149": "Al148 2.28, Mg42 2.46", "C150": "H152 1.09, H153 1.09, H151 1.10, Al148 1.94"}, "bader_charges_e": {"Mg42": 1.79, "F132": -0.93, "Al148": 2.43, "Cl149": -0.85, "C150": -0.74, "sum over the atoms from the gas": 0.05}, "gap_eV": {"r²SCAN+rVV10": 4.11, "HSE06-D3(BJ)": 4.92}, "dipole_e_Å": -0.12, "other_bonds_since_the_reactants": "Mg42–Cl149 formed"}, {"state": "the path's start", "is": "a minimum", "energy_eV": -1.87, "lengths_Å": {"C150–Mg47": 5.62, "Al148–F132": 1.85, "Al148–C150": 1.93}, "other_bonds_since_the_reactants": "Mg41–Cl149 and Mg42–C154 formed"}, {"state": "the path's end", "is": "no minimum, but the point to which the atoms were dragged", "energy_eV": 0.17, "lengths_Å": {"C150–Mg47": 2.34, "Al148–F132": 1.84, "Al148–C150": 2.58}, "other_bonds_since_the_reactants": "Mg47–H152 formed"}, {"state": "the surface after the step", "is": "a minimum", "lengths_Å": {"C150–Mg47": 3.57}, "stiff_vibrations_per_cm": [1455, 1469, 2934, 2968, 3021, 3043], "bonded_neighbours_Å": {"Mg47": "F111 1.94, F121 1.96, F118 1.97, F96 2.01, H145 2.14, C144 2.27", "C150": "H151 1.10, H152 1.10, H153 1.10, Mg34 2.24, Mg36 2.26"}, "bader_charges_e": {"Mg47": 1.77, "C150": -0.71}, "gap_eV": {"r²SCAN+rVV10": 4.09, "HSE06-D3(BJ)": 4.93}, "band_edges_from_the_vacuum_eV": {"r²SCAN+rVV10": {"highest_filled": -6.35, "lowest_empty": -2.25}, "HSE06-D3(BJ)": {"highest_filled": -6.98, "lowest_empty": -2.05}}, "dipole_e_Å": 0.12, "other_bonds_since_the_reactants": "Mg34–C150 and Mg36–C150 formed"}, {"state": "the leaving gas", "is": "a molecule of AlCH₃ClF", "lengths_Å": {"Al148–F132": 1.64}, "bonded_neighbours_Å": {"F132": "Al148 1.64", "Al148": "F132 1.64, C154 1.92, Cl149 2.09"}, "bader_charges_e": {"F132": -0.89, "Al148": 2.44}, "homo_lumo_gap_eV": {"r²SCAN+rVV10": 6.88, "HSE06-D3(BJ)": 7.41}}]}, "structures": {"about": "Positions in Å of the reacting groups and the atoms that hold them, with the vacuum along +z. The minima and saddles are r²SCAN+rVV10's. The slab is periodic in its plane, so two bonded atoms may be printed a cell apart.", "the path's start": "Mg34 6.53 1.45 13.62; Mg36 6.55 4.58 13.85; Mg41 9.73 0.00 13.86; Mg42 9.76 3.07 13.77; Mg47 3.25 3.00 13.76; F96 2.05 4.55 13.92; F111 3.18 3.04 11.83; F118 4.58 1.56 13.56; F121 4.53 4.50 13.98; F132 6.84 2.84 15.10; C144 2.42 1.51 15.22; H145 2.79 2.41 15.76; Al148 8.00 2.29 16.43; Cl149 9.17 0.35 16.27; C150 6.87 2.22 17.99; H151 6.35 3.17 18.16; H152 6.11 1.44 17.89; H153 7.44 2.00 18.90; C154 9.51 3.57 16.32; H155 9.22 4.62 16.23; H156 9.83 3.45 17.36; H157 10.48 3.43 15.82", "the surface after the step": "Mg34 6.55 1.56 13.90; Mg36 6.54 4.52 13.97; Mg41 -3.23 -0.01 13.71; Mg42 9.78 3.05 13.70; Mg47 3.34 3.01 13.76; F96 2.06 4.54 13.94; F111 3.17 3.04 11.83; F118 4.61 1.53 13.49; F121 4.52 4.57 13.85; C144 2.44 1.50 15.19; H145 2.68 2.44 15.72; C150 6.38 2.99 15.62; H151 6.52 3.95 16.14; H152 7.10 2.33 16.12; H153 5.41 2.64 15.99"}, "notes_on_the_results": {"doubts": ["The path was followed only to where the leaving halogen is still bonded to the surface, so a saddle may follow, and the rise may be larger."]}, "run_times": ["search for low forms with the learned potential PET-MAD and D3(BJ), 2 runs (147 to 150 atoms): 1,009 to 1,265 s each on 16 vCPUs (AMD EPYC).", "r²SCAN+rVV10 relaxation, with the learned potential PET-MAD choosing the steps, 14 runs (144 to 157 atoms): 34 to 602 s each on 16 vCPUs (AMD EPYC, Intel Xeon).", "r²SCAN+rVV10 single point, with a search for lower electronic states, 16 runs (144 to 157 atoms): 70 to 220 s each on 16 vCPUs (AMD EPYC, Intel Xeon).", "search for a molecule's low forms with the learned potential OrbMol-v2, 2 runs (7 to 10 atoms): 16 to 21 s each on 8 vCPUs (AMD EPYC).", "search for the step's paths with the learned potential PET-MAD and D3(BJ) (157 atoms): 5,189 s on 16 vCPUs (AMD EPYC).", "r²SCAN+rVV10 relaxation of a molecule in the DFT code, with the learned potential PET-MAD choosing the steps, 3 runs (7 to 10 atoms): 19 to 35 s each on 8 vCPUs (AMD EPYC, Intel Xeon).", "r²SCAN+rVV10 single point of a molecule in the DFT code, with a search for lower electronic states, 5 runs (7 to 10 atoms): 25 to 74 s each on 8 vCPUs (AMD EPYC, Intel Xeon).", "r²SCAN+rVV10 search for saddles and their ends in the DFT code, with the learned potential PET-MAD choosing the steps (157 atoms): 4,307 s on 16 vCPUs (Intel Xeon).", "rev-vdW-DF2 single point of a molecule in the DFT code, with a search for lower electronic states, 4 runs (7 to 10 atoms): 16 to 37 s each on 8 vCPUs (AMD EPYC).", "RPBE single point of a molecule in the DFT code, with a search for lower electronic states, 4 runs (7 to 10 atoms): 11 to 45 s each on 8 vCPUs (AMD EPYC, Intel Xeon).", "HSE06-D3(BJ) single point of a molecule in the DFT code, with a search for lower electronic states, 4 runs (7 to 10 atoms): 32 to 81 s each on 8 vCPUs (AMD EPYC, Intel Xeon).", "ωB97M-V single point of a molecule in the DFT code, with a search for lower electronic states, 2 runs (7 to 10 atoms): 50 to 196 s each on 8 vCPUs (AMD EPYC, Intel Xeon).", "rev-vdW-DF2 single point, with a search for lower electronic states, 4 runs (144 to 150 atoms): 40 to 133 s each on 16 vCPUs (AMD EPYC, Intel Xeon).", "RPBE single point, with a search for lower electronic states, 4 runs (144 to 150 atoms): 31 to 169 s each on 16 vCPUs (AMD EPYC, Intel Xeon).", "HSE06-D3(BJ) single point, with a search for lower electronic states, 2 runs (144 to 147 atoms): 17 to 21 s each on one H100.", "ωB97M-V single point, with a search for lower electronic states (147 atoms): 32 s on one H100.", "rev-vdW-DF2 single points on 2 structures in the DFT code, with a search for lower electronic states (157 atoms): 189 s on 16 vCPUs (Intel Xeon).", "RPBE single points on 2 structures in the DFT code, with a search for lower electronic states (157 atoms): 286 s on 16 vCPUs (Intel Xeon).", "HSE06-D3(BJ) single points on 2 structures in the DFT code, with a search for lower electronic states (157 atoms): 33 s on one H100.", "ωB97M-V single points on 2 structures in the DFT code, with a search for lower electronic states (157 atoms): 99 s on one H100.", "r²SCAN+rVV10 force constants by finite differences in the DFT code, 3 runs (147 to 157 atoms): 884 to 2,440 s each on 16 vCPUs (AMD EPYC, Intel Xeon).", "r²SCAN+rVV10 force constants by finite differences in the DFT code, 2 runs (7 to 10 atoms): 255 to 291 s each on 8 vCPUs (AMD EPYC, Intel Xeon).", "search for bound states with the learned potential PET-MAD and D3(BJ) (157 atoms): 428 s on 16 vCPUs (AMD EPYC).", "ωB97M-V single point, with a search for lower electronic states, 3 runs (144 to 150 atoms): 32 to 42 s each on one H200.", "HSE06-D3(BJ) single point, with a search for lower electronic states, 2 runs (147 to 150 atoms): 16 to 17 s each on one H200.", "r²SCAN+rVV10 relaxation of a molecule in the DFT code, with the learned potential OrbMol-v2 choosing the steps, 2 runs (7 to 10 atoms): 19 to 20 s each on 16 vCPUs (AMD EPYC).", "a run of the DFT code that needed more memory, 2 runs (7 to 10 atoms): 33 to 47 s each on 8 vCPUs (AMD EPYC).", "ωB97M-V single point of a molecule in the DFT code, with a search for lower electronic states, 2 runs (7 to 10 atoms): 16 to 17 s each on one H200."]}